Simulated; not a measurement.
{"formula": "Sc3Te", "space_group": "P2_1/m", "property": "orbital make-up of the electronic states", "method": {"name": "r²SCAN, with Löwdin's projections of the states", "program": "our DFT code", "known_error": "In our tests on 61 crystals, our DFT code and VASP agreed within 0.05 eV on a centre and 1 point on a share nine times in ten, but another choice of orbitals often changes a share by 10 to 60% of itself, and typically moves a centre by 0.1 eV, or by 0.3 for an early metal's d and 0.7 for a metal's p."}, "notes": ["Our DFT code projects the states on free atoms' orbitals, made orthogonal by Löwdin's method, and our own script averages over energy, so counts and shares are approximate.", "A shell's centre is the mean energy of the middle 80% of its filled states, over all its element's atoms, and its marks are the means around their 10% and 90% points. Its count includes its share of the bonds, so a formally empty shell has one too.", "Energies are from the Fermi level, and states are counted down to −17 eV. A shell may have gaps between its marks, so its centre is a mean and needn't be a level. Weight in a distant band can pull a mark far out, and the centre too.", "Densities of states are of both spins, and are converged to about 5%, except beside narrow peaks and in dips. Those at the Fermi level are averaged over about 0.1 eV, so beside a steep edge they take in its tail.", "The rest of the states lies in shells that aren't named, such as most elements' outer s, or in no orbital, as between the atoms. Most metals' empty p shells aren't projected on, so their neighbours' counts and shares take in part of that weight.", "The d shell of Sc is wide enough to take in part of the neighbours' states, so its weight in the filled states and at the Fermi level can be too high.", "These states are calculated without spin–orbit coupling, which would split Te 5p."], "caution": "The crystal's structure or ground state is in some doubt; see the notes after the results.", "values": {"filled_shells": {"Sc 3d": {"electrons_per_atom": 1.9, "centre_eV": -1.16, "lower_mark_eV": -4.4, "upper_mark_eV": -0.2}, "Te 5s": {"electrons_per_atom": 1.7, "centre_eV": -12.63, "lower_mark_eV": -13.0, "upper_mark_eV": -10.8}, "Te 5p": {"electrons_per_atom": 4.6, "centre_eV": -4.44, "lower_mark_eV": -5.6, "upper_mark_eV": -2.5}}, "states_at_the_fermi_level_per_eV_per_atom": 0.55, "mean_states_per_eV_per_atom_in_ranges_from_the_fermi_level": {"−1.5 to 0 eV": 0.92, "−0.3 to 0 eV": 0.8, "0 to 0.3 eV": 0.59, "0 to 1.5 eV": 1.09}, "shares_at_the_fermi_level_percent": {"Sc 3d": 84, "Te 5p": 2, "the rest": 13}, "states_at_the_fermi_level_per_eV_per_atom_of_its_element": {"Sc 3d": 0.61, "Te 5s": 0.006, "Te 5p": 0.054}}, "structure": {"cell": {"a": 6.69, "b": 3.82, "c": 7.686, "beta": 97.14}, "sites": [["Sc", "2e", 0.0936, 0.25, 0.3696], ["Sc", "2e", 0.1653, 0.25, 0.9129], ["Sc", "2e", 0.6233, 0.25, 0.3848], ["Te", "2e", 0.6651, 0.25, 0.8081]], "relaxed_in": "r²SCAN", "starting_structure": "a calculated one from the Alexandria database"}, "ground_state": {"method": "r²SCAN", "program": "our DFT code", "energy_above_hull_meV_per_atom": 99, "magnetic_order": "antiferromagnetic"}, "notes_on_the_results": {"notes": ["Within 1.5 eV of the Fermi level the density of states, per eV and atom and averaged over about 0.1 eV, is highest (1.44) at +1.45 eV. Within 1.5 eV of the Fermi level it is lowest (0.44) at −1.35 eV.", "The remaining notes are on the crystal's structure and ground state.", "Another structure of this formula, one from Alexandria in space group Cmcm, lies 79 meV per atom below the crystal.", "DFT often gives a metal weak moments that the real one lacks, so this one's may not be real."]}, "run_times": {"this_property": ["Our DFT code, r²SCAN single point with density of states (16 atoms, 135 k-points, 765-point k-mesh for the density of states, spin-polarised): 96 s on 16 vCPUs (AMD EPYC)."]}}